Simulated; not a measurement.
{"formula": "Ni5Si3", "space_group": "I4cm", "property": "electric field gradients and quadrupole couplings", "method": {"name": "r²SCAN", "program": "our DFT code", "known_error": "In our tests on 74 crystals, 83 quadrupole couplings of various elements lay typically 10% from the measured ones, and within 25% four times in five, though small ones can be far off."}, "notes": ["The gradients are for atoms at rest. Vzz is the tensor's principal value of largest size. A coupling is the size of eQVzz/h, for the isotope's tabulated quadrupole moment Q (Stone, IAEA, INDC(NDS)-0833, 2021). A site's number counts its element's sites in the structure's order."], "caution": "Some of these results are doubtful; see the notes after them.", "structure": {"cell": {"a": 8.476, "c": 5.04}, "sites": [["Ni", "4b", 0.5, 0, 0], ["Ni", "16d", 0.0721, 0.2137, 0.156], ["Si", "4a", 0, 0, 0.4096], ["Si", "8c", 0.1631, 0.6631, 0.2598]], "relaxed_in": "r²SCAN", "starting_structure": "a calculated one from the Alexandria database"}, "values": {"sites": {"Ni1": {"Vzz_1e21_V_per_m2": 0.61, "asymmetry": 0.79, "Vzz_axis": "at right angles to c", "isotope": "61Ni", "quadrupole_coupling_size_MHz": 2.37, "highest_NQR_line_MHz": 1.3}, "Ni2": {"Vzz_1e21_V_per_m2": -1.43, "asymmetry": 0.89, "Vzz_axis": "at 46° to its shortest bond (to Si)", "isotope": "61Ni", "quadrupole_coupling_size_MHz": 5.6, "highest_NQR_line_MHz": 3.15}, "Si1": {"Vzz_1e21_V_per_m2": 1.95, "asymmetry": 0.0}, "Si2": {"Vzz_1e21_V_per_m2": 2.57, "asymmetry": 0.06}}}, "ground_state": {"method": "r²SCAN", "program": "our DFT code", "energy_above_hull_meV_per_atom": 53, "magnetic_order": "none"}, "notes_on_the_results": {"notes": ["At Ni1, a coarser mesh of k-points changes the gradient by 6%.", "By Löwdin's projections, Ni1's d orbitals hold 8.91 electrons, and dxy + dx²−y² − (dxz + dyz)/2 − dz² is −0.08, with z along the axis of Vzz; Ni2's d orbitals hold 8.92 electrons, and dxy + dx²−y² − (dxz + dyz)/2 − dz² is +0.05, with z along the axis of Vzz. These counts move charge from anions to cations, so they compare only between sites with like neighbours, and to about 0.03 electron. A positive imbalance makes Vzz more positive, but uneven p orbitals, which aren't counted, often outweigh it.", "The gradient at Ni1 and Ni2 is less sure than the known error says. In our repeats of gradients over 0.3 × 10²¹ V/m² that passed our other checks, our DFT code's and VASP's sizes differed by over a quarter at 17 of 48 sites of Ni and 12 of 44 of Ir, against 4% of all others.", "At Si1 and Si2, a coarser mesh of k-points may change the gradient by up to a quarter, or by 0.04 × 10²¹ V/m² where it is small.", "Where the asymmetry is near 1, Vzz's sign and axis say little.", "The remaining notes are on the crystal's structure and ground state.", "Another structure of this formula, one built by analogy with a form of Ni₅Ge₃, in space group C2/c, lies 25 meV per atom below the crystal."]}, "run_times": {"this_property": ["Our DFT code, r²SCAN single point with electric field gradients (16 atoms, 1,215 k-points): 26 s on 16 vCPUs (AMD EPYC).", "Our DFT code, r²SCAN single point with electric field gradients (16 atoms, 500 k-points): 58 s on 4 vCPUs (AMD EPYC).", "Our DFT code, r²SCAN single point (16 atoms, 500 k-points): 65 s on 4 vCPUs (AMD EPYC).", "Together these used 15 vCPU-minutes."]}}